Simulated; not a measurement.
{"formula": "RbCr3O8", "space_group": "C2/m", "property": "lattice thermal conductivity", "of": {"temperature_K": 600}, "method": {"name": "the phonons' Boltzmann equation with three-phonon, four-phonon and isotope scattering but none by spins, and wave-like tunnelling between branches, on forces from r²SCAN+U", "program": "The DFT code, phono3py 4.13 and FourPhonon 1.3, with our own scripts for the force constants", "known_error": "In our tests near 300 K, some in PBEsol, crystals that were too anharmonic for this method or had imaginary modes came out at 0.3 to 4 times the measured value."}, "notes": ["The crystal is taken as perfectly ordered, and any mixing of its elements on one kind of site, as in a solid solution, would usually lower the conductivity, and greatly if their masses differ widely.", "An element's sites are numbered in the order in which the structure lists them.", "Wavevectors q are in the reciprocal axes of the conventional cell.", "The remaining notes are on the crystal's structure and ground state.", "In our tests on oxides, the gap in r²SCAN with a U missed measured ones by 0.5 eV on average, and was about as often too wide as too narrow.", "r²SCAN+U can choose the wrong magnetic order, or give one to a crystal that really has none."], "caution": "Some of these results are doubtful; see the notes after them.", "structure": {"cell": {"a": 8.614, "b": 5.451, "c": 8.017, "beta": 95.83}, "sites": [["Rb", "2a", 0, 0, 0], ["Cr", "2c", 0, 0, 0.5], ["Cr", "4i", 0.3754, 0, 0.6953], ["O", "4i", 0.2248, 0, 0.5534], ["O", "4i", 0.323, 0, 0.8809], ["O", "8j", 0.0176, 0.2496, 0.3273]], "relaxed_in": "r²SCAN+U (U = 1 eV on Cr)", "starting_structure": "a calculated one from the Materials Project"}, "values": {"conductivity_W_per_m_K": null}, "ground_state": {"method": "r²SCAN+U", "program": "dft", "energy_above_hull_meV_per_atom": 0, "magnetic_order": "antiferromagnetic"}, "notes_on_the_results": {"notes": ["The conductivity isn't settled, since the calculation gives its phonons a mean width of 10.9% of their frequencies, which is too wide for the method, whose limit is 8%. That width may be the method's error, since the crystal has stiff bonds, with phonons up to 1031 cm⁻¹, and where such bonds swing, as in a molecular ion, this method can overstate four-phonon scattering. Without four-phonon scattering, whose calculated rates are unsure once they are so high, the mean width would be 4.6%. The fitted force constants give no imaginary phonon.", "The solution itself came to 0.89 W/(m K), as a mean over directions. That and the figures below may be far off, and count as no values. In our tests, crystals that were too anharmonic mostly came out at 0.4 to 0.9 times their measured conductivities, but CuI at 4 times. The force constants were fitted to the forces in 58 randomly displaced supercells, with Born charges found by perturbation theory with PBEsol+U, on the crystal as relaxed in that, with a U of 2.8 eV on Cr.", "By direction, the solution came to 0.96 W/(m K) along a, 1.17 along b and 0.54 along c.", "The forces are those of the antiferromagnetic state that was calculated, at 0 K. Its spins then have less symmetry than the crystal, so the fit averages the force constants over their domains, and misses the harmonic forces by 0.3%. Heat that the spins carry is left out, and so is their scattering of phonons. That scattering would lower the lattice's part, above all where the spins are disordered. In our test at 300 K, MnF₂, MnO and MnTe, and NiO and Fe₂O₃ with a U, came out at 0.7 to 1.4 times their measured conductivities, but Cr₂O₃ at 3.4 times.", "The heat capacity is 2.38 MJ/(m³ K). In displacements as large as classical thermal motion's, the cubic forces are 20% of the harmonic ones. The strongest bonds set that figure, which says little of a loosely held atom. Over all the modes, most of which carry little heat, the phonons' widths are on average 10.9% of their frequencies, and would be 4.6% without four-phonon scattering. Four-phonon collisions make 40% of the scattering of those that carry the heat.", "Half of the heat is carried by phonons below 144 cm⁻¹, and nine tenths below 419, in a spectrum that reaches 1031 and whose widest gap runs from 491 to 827. Half is carried by free paths of over 0.87 nm, in modes that hold 5.3% of the heat capacity. Half is carried by phonons that are faster than 2.0 km/s, and half by those that live longer than 0.45 ps. These medians follow whichever modes still carry the heat, so more scattering can raise them. Those figures are of the mean over directions. In the worst one, half of the heat is carried by modes that hold 0.22% of the heat capacity, and the carriers' velocities have a median component that way of 1.8 km/s, and their lifetimes a median of 1.5 ps. In the best, those are 4.2%, 1.7 km/s and 0.43 ps.", "By frequency, in steps of 100 cm⁻¹ from zero, the shares of the heat are 42, 17, 15, 15, 5, 0, 0, 0 and 2%, with 5% above 900. By branch, counted from the lowest at each wavevector, the first 6 carry 8, 12, 14, 3, 4 and 2%, and the other 30 together 57%.", "These are the 8 modes with the largest shares of the heat on this mesh of 630 wavevectors, each with its number of equivalent wavevectors, its frequency, speed and lifetime, and their joint share: branch 3 at q = (0, 0, 1/7), ×2, 23 cm⁻¹, 3.8 km/s, 7.7 ps, 2.5%; branch 3 at q = (1/5, 0, 0), ×2, 28 cm⁻¹, 3.4 km/s, 4.3 ps, 1.7%; branch 3 at q = (0, 1/9, 0), ×2, 40 cm⁻¹, 5.3 km/s, 1.9 ps, 1.5%; branch 3 at q = (0, 1/9, 1/7), ×4, 44 cm⁻¹, 4.7 km/s, 1.4 ps, 1.4%; branch 2 at q = (0, 1/9, 0), ×2, 19 cm⁻¹, 2.8 km/s, 6.1 ps, 1.4%; branch 3 at q = (1/5, 1/9, 0), ×4, 47 cm⁻¹, 4.3 km/s, 1.3 ps, 1.2%; branch 1 at q = (1/5, 0, −1/7), ×2, 18 cm⁻¹, 2.1 km/s, 9.8 ps, 1.1%; branch 2 at q = (0, 1/9, 1/7), ×4, 24 cm⁻¹, 2.4 km/s, 4.0 ps, 1.1%. The modes nearest Γ also stand for the longer waves that the mesh misses, so their shares, and those of the lowest frequencies, depend on the mesh. The four-phonon rates are sampled at random, so the lifetime and share of a mode that is scattered mostly that way can be far off.", "It would be 59% higher without four-phonon scattering, the same with one isotope of each element, and the same by relaxation times, which treat every collision as resisting the flow. Tunnelling between modes gives 49% of it, or 0.43 W/(m K), which is left out of the shares of the heat above. Our own correction for the longest sound waves, which phono3py's mesh samples poorly, gives 4% of the conductivity. In grains of 100 nm, whose walls scatter every phonon, it is 0.87 W/(m K), or 98% as much. That includes 0.43 W/(m K) of tunnelling, which was calculated again with the walls' scattering added to the modes' widths. Of the heat in those grains, tunnelling aside, half is carried below 165 cm⁻¹ and nine tenths below 421, and the lowest three branches carry 32%. With tunnelling, the conductivity within such a grain is 0.95 W/(m K) along a, 1.15 along b and 0.52 along c. Tunnelling isn't calculated again for the mean values without four-phonon scattering and with one isotope of each element, but is held at 0.43 W/(m K).", "By the fitted force constants, the lowest optical mode at Γ is 57 cm⁻¹, moving the atoms mostly along a, with 76% of its kinetic energy on Rb, 14% on Cr and 10% on O; and the lowest mode of the waves that double the cell, at q = (1, 0, 1/2), is 34 cm⁻¹, moving the atoms mostly along b, with 55% of its kinetic energy on Rb and 40% on O (34% on O3). Under 40 cm⁻¹ the fit can be off by tens of cm⁻¹, and can hide a weak instability. A mode can be low because its atoms are heavy, so these shares needn't show which atom is held most loosely.", "At 600 K its phonons are strongly damped. Heat then also shifts their frequencies, which is left out, and can change the value by a third or more. The widths and the four-phonon share may be too high, and the conductivity too low, since the crystal has stiff bonds, with phonons up to 1031 cm⁻¹, and where such bonds swing, as in a molecular ion, this method can overstate four-phonon scattering.", "A separate calculation of its harmonic spectrum, by frozen waves, found no imaginary mode at its own wavevectors."]}, "run_times": {"this_property": ["Drawing of randomly displaced supercells: 2 s on 4 vCPUs (AMD EPYC).", "r²SCAN+U single point, 62 runs (spin-polarised): from 28 s (72 atoms, 2×2×2 k-mesh) to 1.9 min (120 atoms, 2×2×2 k-mesh) on 16 vCPUs (AMD EPYC), summing to 53 min.", "PBEsol+U single point, 2 runs (24 atoms, spin-polarised): 8 s (32 k-points) and 14 s (112 k-points) on 16 vCPUs (AMD EPYC).", "PBEsol+U relaxation (24 atoms, 32 k-points, spin-polarised, 7 steps): 23 s on 16 vCPUs (AMD EPYC).", "PBEsol+U single point with band energies, 2 runs (24 atoms, 112 k-points, spin-polarised): 36 s (bands at 75 k-points) and 37 s (bands at 107 k-points) on 16 vCPUs (AMD EPYC).", "PBEsol+U DFPT permittivity and Born charges with their ground state (24 atoms, 48 k-points, further k-points of its own for the field's response, spin-polarised): 47 s on 16 vCPUs (AMD EPYC).", "phono3py and FourPhonon, phonon Boltzmann transport with three-phonon scattering and randomly sampled four-phonon processes, after a fit of force constants to given forces (12 atoms, 630 three-phonon q-points): 6.2 min on 16 vCPUs (AMD EPYC).", "Together these used 16 vCPU-hours."]}}